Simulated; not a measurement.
{"formula": "NaCaVO4", "space_group": "Cmcm", "property": "effective masses", "method": {"name": "r²SCAN without spin–orbit coupling or phonons, as the bare bands' conductivity masses, averaged over each edge's carriers at 300 K", "program": "The DFT code and BoltzTraP2 26.3.1", "known_error": "In our tests against HSE06 with spin–orbit coupling, r²SCAN's mean masses were 8% off for the electrons of 12 semiconductors and 13% off for the holes of nine, which were mostly too light."}, "notes": ["A carrier's mass is the harmonic mean over directions.", "The distance to the next band is the least at one k-point, among the states within 0.1 eV of the edge.", "Coordinates of k are in the reciprocal axes of the conventional cell.", "The remaining notes are on the crystal's structure and ground state.", "In a chromate or an alkali metal's vanadate, the gap in r²SCAN can be too wide, as four were by 15 to 23% in our tests."], "caution": "The crystal's structure or ground state is in some doubt; see the notes after the results.", "values": {"electron_mass_mₑ": 2.6, "electron_masses_by_direction_mₑ": {"along a": 1.6, "along b": 2.6, "along c": 6.8}, "electron_density_of_states_mass_mₑ": 2.6, "effective_density_of_conduction_states_at_300_K_per_cm3": 1.1e+20, "conduction_bottom_at": "Γ", "distance_to_the_next_conduction_band_eV": 0.02, "hole_mass_mₑ": 2.6, "hole_masses_by_direction_mₑ": {"along a": 1.1, "along b": 6.1, "along c": 14}, "hole_density_of_states_mass_mₑ": 6.1, "effective_density_of_valence_states_at_300_K_per_cm3": 3.8e+20, "valence_top_at": "near k = (0, 0, 0.41)", "distance_to_the_next_valence_band_eV": 0.0}, "structure": {"cell": {"a": 5.876, "b": 9.262, "c": 7.119}, "sites": [["Na", "4c", 0, 0.3204, 0.25], ["Ca", "4a", 0, 0, 0], ["V", "4c", 0, 0.6472, 0.25], ["O", "8f", 0, 0.2469, 0.5576], ["O", "8g", 0.2396, 0.5367, 0.25]], "relaxed_in": "r²SCAN", "starting_structure": "a calculated one from the Materials Project"}, "ground_state": {"method": "r²SCAN", "program": "dft", "energy_above_hull_meV_per_atom": 13, "magnetic_order": "none"}, "notes_on_the_results": {"notes": ["The remaining notes are on the crystal's structure and ground state.", "The crystal lies 13 meV per atom above another structure of this formula, one built by analogy with a form of NaCaAsO₄, in space group Pnma."]}, "run_times": {"this_property": ["r²SCAN single point with band energies, 2 runs (14 atoms, 48 k-points): 6 s (bands at 1 k-point) and 19 s (bands at 60 k-points) on 4 vCPUs (AMD EPYC).", "r²SCAN single point with band energies, 4 runs (14 atoms, 48 k-points): from 9 s to 12 s (both of those: bands at 320 k-points) on 16 vCPUs (AMD EPYC), summing to 43 s.", "BoltzTraP2, band interpolation and Boltzmann transport (14 atoms, 10 bands, 531 irreducible k-points): 9 s on 4 vCPUs (AMD EPYC).", "Together these used 14 vCPU-minutes."]}}